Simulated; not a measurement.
{"series": "Loss of Cl from MCl3(acac) as a radical, in the gas", "what_changes": "the central atom, M", "about": "These values are gathered from the members' own records, and the series may have further members that aren't given here. A pair of members is compared in the methods that have both. The methods disagree on it if two put it in opposite orders, each by more than any stated margin, and it's otherwise too close to tell if one is within that margin. Signs are counted likewise. A percentage is null where the mean size is within the margin. Agreement between methods doesn't show that they're right.", "quantities": [{"quantity": "the reaction's enthalpy at 298 K, in kJ/mol", "methods_and_checks": [{"for": ["TiCl3(acac)", "ZrCl3(acac)", "HfCl3(acac)"], "about": "Single points, in Gaussian bases, on PBE0-D3(BJ) structures, with shared vibrational and spin–orbit terms. CCSD(T) is in a triple-zeta basis, with MP2's correction to quadruple zeta. A member may never have been made. The check that follows covers only the members that are marked as within it. On 30 measured transition metals' bond enthalpies (nearly all to F, Cl or methyl, and none of them to Zr or Hf), ωB97M-V is off by a mean of 18 kJ/mol (4.8%), and passes the marks that were set beforehand."}, {"for": ["SiCl3(acac)", "GeCl3(acac)", "SnCl3(acac)"], "about": "Single points, in Gaussian bases, on PBE0-D3(BJ) structures, with shared vibrational and spin–orbit terms. CCSD(T) is in a triple-zeta basis, with MP2's correction to quadruple zeta. A member may never have been made. The check that follows covers only the members that are marked as within it. On 36 measured main-group bond enthalpies (nearly all to H, halogens or alkyls, and none of them to Ga or In), ωB97M-V is off by a mean of 10 kJ/mol (3.1%), and passes the marks that were set beforehand."}], "members": [{"member": "TiCl3(acac)", "note": "It's within the check.", "ωB97M-V": 278.7, "PBE0-D3(BJ)": 288.0, "r²SCAN-D4": 314.0, "ωB97M(2)": 304.0, "CCSD(T)": 298.4}, {"member": "ZrCl3(acac)", "ωB97M-V": 418.6, "PBE0-D3(BJ)": 395.9, "r²SCAN-D4": 397.6, "ωB97M(2)": 414.5, "CCSD(T)": 401.9}, {"member": "HfCl3(acac)", "ωB97M-V": 431.8, "PBE0-D3(BJ)": 410.9, "r²SCAN-D4": 411.4, "ωB97M(2)": 428.4, "CCSD(T)": 412.1}, {"member": "SiCl3(acac)", "note": "It's within the check.", "ωB97M-V": 286.5, "PBE0-D3(BJ)": 276.6, "r²SCAN-D4": 275.7, "ωB97M(2)": 284.7, "CCSD(T)": 267.5}, {"member": "GeCl3(acac)", "note": "It's within the check.", "ωB97M-V": 335.4, "PBE0-D3(BJ)": 329.3, "r²SCAN-D4": 327.3, "ωB97M(2)": 344.3, "CCSD(T)": 339.2}, {"member": "SnCl3(acac)", "note": "It's within the check.", "ωB97M-V": 345.1, "PBE0-D3(BJ)": 336.5, "r²SCAN-D4": 337.1, "ωB97M(2)": 348.0, "CCSD(T)": 340.4}], "agreement": {"margin": 4.0, "all methods": {"on_each_member's_sign": {"agree": 6, "disagree": 0}, "on_each_pair's_order": {"agree": 13, "disagree": 1, "too_close_to_tell": 1}}, "PBE0-D3(BJ) against ωB97M-V": {"on_each_member's_sign": {"agree": 6, "disagree": 0}, "on_each_pair's_order": {"agree": 14, "disagree": 1}, "mean_difference": -9.82, "mean_absolute_difference_as_percent_of_the_mean_size": 3.7, "mean_absolute_difference_in_changes_between_members_as_percent_of_their_mean_size": 17.6}, "r²SCAN-D4 against ωB97M-V": {"on_each_member's_sign": {"agree": 6, "disagree": 0}, "on_each_pair's_order": {"agree": 14, "disagree": 1}, "mean_difference": -5.5, "mean_absolute_difference_as_percent_of_the_mean_size": 4.9, "mean_absolute_difference_in_changes_between_members_as_percent_of_their_mean_size": 27.4}, "ωB97M(2) against ωB97M-V": {"on_each_member's_sign": {"agree": 6, "disagree": 0}, "on_each_pair's_order": {"agree": 13, "disagree": 1, "too_close_to_tell": 1}, "mean_difference": 4.63, "mean_absolute_difference_as_percent_of_the_mean_size": 2.2, "mean_absolute_difference_in_changes_between_members_as_percent_of_their_mean_size": 16.1}, "CCSD(T) against ωB97M-V": {"on_each_member's_sign": {"agree": 6, "disagree": 0}, "on_each_pair's_order": {"agree": 13, "disagree": 1, "too_close_to_tell": 1}, "mean_difference": -6.1, "mean_absolute_difference_as_percent_of_the_mean_size": 4.0, "mean_absolute_difference_in_changes_between_members_as_percent_of_their_mean_size": 23.7}}}, {"quantity": "the length of the bond that breaks, in Å", "methods_and_checks": ["Relaxed in PBE0-D3(BJ), in the DFT code. On 33 measured gas-phase bond lengths, PBE0-D3(BJ) is off by a mean of 0.009 Å (0.5%), and passes the marks that were set beforehand."], "members": [{"member": "TiCl3(acac)", "PBE0-D3(BJ)": 2.225}, {"member": "ZrCl3(acac)", "PBE0-D3(BJ)": 2.369}, {"member": "HfCl3(acac)", "PBE0-D3(BJ)": 2.358}, {"member": "SiCl3(acac)", "PBE0-D3(BJ)": 2.116}, {"member": "GeCl3(acac)", "PBE0-D3(BJ)": 2.186}, {"member": "SnCl3(acac)", "PBE0-D3(BJ)": 2.334}]}]}